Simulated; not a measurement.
{"material": "P6₃/mmc TaS₂(0001) on Pmmn Cu₃Sn(021)", "family": "joints between two conductors", "design": {"substrate": "Cu3Sn", "film": "TaS2", "fit": 1}, "method": "One abrupt interface between two stoichiometric slabs in vacuum, at 0 K, with the film strained to the substrate. Indices are on the axes of each space group's standard setting. Each crystal was relaxed beforehand in r²SCAN+rVV10 in VASP. The learned potential PET-MAD ranked its faces and endings, and with D3 chose the arrangement, and but for magnetic metals and some other magnets set the film's thinning and inner displacements and each slab's far face, which DFT holds as they are. r²SCAN+rVV10 in our DFT code (PAW, 480 eV, dipole correction) relaxed up to 6 Å on each side of the interface, and the same atoms of each slab alone, for up to three pairs of endings. The values are those of the pair with the highest work of separation less the cost of its two cuts, which is the potential's less what the bare slabs gain in DFT.", "check_against_measurements": {"summary": "The works were compared with published values for 30 pairs. The 6 pairs of solid elements, whose values rest on estimated surface energies, were 0.27 J/m² off (root mean square), but the 24 of a metal on a carbide, nitride or boride, mostly measured as liquid drops and then raised by 28% (the median by which the solid metals' calculated surface energies exceed their liquids' measured surface tensions), were 1.3 J/m² too high on average, and their differences hardly beat predicting none (1.15 against 1.26 J/m²). The work functions of 41 faces, nearly all of elements, were 0.31 eV off, and 0.11 eV too low on average. Works between other compounds, and the distance, are unchecked. About a fifth of the library was added after this comparison: most of its magnets, ordered alloys and semimetals, every crystal of over 24 atoms, and those with Pr, Nd or a noble gas.", "properties": {"work of separation": {"bar": "missed, with an error in a change of 1.18 J/m², against a bar of 0.45 and 1.44 for predicting no change", "least_change_taken_as_resolved": "1.45 J/m²"}, "contact potential": {"bar": "missed, with an error in a change of 0.41 eV, against a bar of 0.30 and 0.82 for predicting no change", "least_change_taken_as_resolved": "0.45 eV"}}}, "warnings": ["Nothing tests how far the two crystals would react in time, or whether this interface could be grown. Other faces, endings or oxygen contents can give very different values."], "substrate": {"formula": "Cu3Sn", "space_group": "Pmmn", "lattice_lengths_A": [4.282, 5.459, 4.757], "face": "(021)", "cells_in_the_ending": 1, "outer_planes_before_relaxing": "Cu₃Sn, Cu₃Sn at 0.9 Å, Cu₃Sn at 2.4 Å", "on_the_relaxed_bare_face": "each element's outermost atom lies at a depth of 0.0 Å for Sn and 0.2 Å for Cu", "bare_work_function_eV": 4.53}, "film": {"formula": "TaS2", "space_group": "P6_3/mmc", "lattice_lengths_A": [3.322, 3.322, 12.152], "face": "(0001)", "cells_in_the_ending": 1, "outer_planes_before_relaxing": "S, Ta at 1.6 Å", "on_the_relaxed_bare_face": "each element's outermost atom lies at a depth of 0.0 Å for S and 1.6 Å for Ta", "note": "The lattice lengths are the unstrained crystal's, and the bare levels the strained film's.", "bare_work_function_eV": 6.08}, "fit": "10 cells of TaS₂(0001) on 2 of Cu₃Sn(021), with [5-4-10] along [100], in 93.9 Å² and 140 atoms; the film is strained by +2.5% and −4.1% in the plane and +0.7% along its normal", "values": {"work_of_separation_J_per_m2": 1.01, "shortest_distance_across_A": 2.27, "contact_potential_eV": 1.55}, "standard_errors": {}, "definitions": {"work_of_separation_J_per_m2": "The energy to part the interface into two relaxed slabs, with the film still strained.", "shortest_distance_across_A": "The shortest distance between an atom of the substrate and one of the film.", "contact_potential_eV": "The film's work function less the substrate's, on the bare faces that join."}, "search": ["the learned potential PET-MAD, with D3's dispersion, relaxed 32 placings, and has a work of separation of 1.27 J/m² for this one", "Cu₃Sn ends, before relaxing and in one cell of its face, in Cu₃Sn, Cu₃Sn at 0.9 Å, Cu₃Sn at 2.4 Å", "TaS₂ ends, before relaxing and in one cell of its face, in S, Ta at 1.6 Å"], "other_endings": [], "bonding": "shortest distance across 2.27 Å (S–Cu, the film's atom first); contacts within 1.17 times their covalent radii and 0.7 Å of both atoms' shortest: S–Cu 7.5 per nm² at 2.27–2.49 Å, S–Sn 1.1 per nm² at 2.80 Å", "structure": {"cell_A": [[-8.564, 0.0, 0.0], [-4.282, -10.968, 0.0], [0.0, 0.0, 35.84]], "symbols": "Cu Cu Sn Cu Cu Sn Cu Cu Cu Cu Sn Cu Cu Sn Cu Cu Cu Cu Sn Cu Cu Sn Cu Cu Cu Cu Sn Cu Cu Sn Cu Cu Cu Cu Sn Cu Cu Sn Cu Cu Cu Cu Sn Cu Cu Sn Cu Cu Cu Cu Sn Cu Cu Sn Cu Cu Cu Cu Sn Cu Cu Sn Cu Cu Cu Cu Sn Cu Cu Sn Cu Cu Cu Cu Sn Cu Cu Sn Cu Cu S Ta S S Ta S S Ta S S Ta S S Ta S S Ta S S Ta S S Ta S S Ta S S Ta S S Ta S S Ta S S Ta S S Ta S S Ta S S Ta S S Ta S S Ta S S Ta S S Ta S", "substrate_atoms": 80, "positions_from_the_learned_potential_A": [[-8.57, -0.5, 7.33], [-8.57, -3.42, 7.41], [-8.57, -6.15, 7.06], [-8.57, -8.83, 7.4], [-6.43, -10.15, 7.91], [-6.43, -1.97, 7.63], [-6.43, -4.7, 7.92], [-6.43, -7.59, 7.96], [-8.57, -4.7, 9.49], [-8.57, -7.47, 9.57], [-8.57, -10.24, 9.6], [-8.57, -2.03, 9.56], [-6.42, -3.31, 10.17], [-6.42, -6.08, 10.25], [-6.43, -8.78, 10.29], [-6.42, -0.8, 10.29], [-8.56, -8.73, 11.81], [-8.56, -0.7, 11.85], [-8.56, -3.42, 11.86], [-8.56, -6.17, 11.88], [-6.43, -7.46, 12.58], [-6.43, -10.25, 12.58], [-6.42, -2.02, 12.62], [-6.43, -4.83, 12.7], [-8.55, -1.97, 14.15], [-8.55, -4.75, 14.2], [-8.54, -7.55, 14.22], [-8.56, -10.36, 14.21], [-6.38, -0.66, 14.96], [-6.31, -3.36, 15.14], [-6.43, -6.04, 14.92], [-6.43, -9.11, 15.03], [-8.58, -6.05, 16.4], [-8.56, -9.07, 16.45], [-8.56, -0.71, 16.57], [-8.58, -3.49, 16.49], [-6.6, -4.83, 17.34], [-6.42, -7.5, 17.27], [-6.31, -10.23, 17.29], [-6.51, -2.06, 17.43], [-4.29, -0.5, 7.33], [-4.29, -3.42, 7.41], [-4.29, -6.15, 7.06], [-4.28, -8.83, 7.4], [-10.71, -10.15, 7.91], [-2.15, -1.97, 7.63], [-2.14, -4.7, 7.92], [-10.71, -7.59, 7.96], [-4.28, -4.7, 9.49], [-4.28, -7.47, 9.57], [-4.28, -10.24, 9.6], [-4.28, -2.03, 9.56], [-2.14, -3.31, 10.17], [-10.7, -6.08, 10.25], [-10.71, -8.78, 10.29], [-2.14, -0.8, 10.29], [-4.28, -8.73, 11.81], [-4.28, -0.7, 11.85], [-4.28, -3.42, 11.86], [-4.28, -6.17, 11.88], [-10.71, -7.47, 12.59], [-10.7, -10.27, 12.56], [-2.14, -2.0, 12.61], [-2.13, -4.83, 12.67], [-4.29, -1.9, 14.12], [-4.3, -4.8, 14.14], [-4.31, -7.52, 14.21], [-4.29, -10.38, 14.17], [-2.17, -0.7, 14.97], [-2.26, -3.4, 15.07], [-10.71, -6.07, 14.83], [-10.71, -9.07, 14.91], [-4.32, -5.9, 16.42], [-4.28, -8.99, 16.38], [-4.24, -0.76, 16.84], [-4.33, -3.5, 17.21], [-2.11, -4.89, 17.24], [-10.73, -7.52, 17.13], [-10.72, -10.19, 17.2], [-2.03, -2.22, 17.39], [-5.21, -2.01, 28.78], [-3.36, -2.4, 27.21], [-5.21, -2.01, 25.65], [-4.06, -0.44, 22.74], [-3.35, -2.24, 21.18], [-4.07, -0.43, 19.67], [-12.07, -10.78, 28.78], [-5.93, -0.2, 27.21], [-12.06, -10.79, 25.65], [-10.93, -9.2, 22.67], [-5.92, -0.06, 21.18], [-10.92, -9.28, 19.54], [-2.22, -0.91, 28.78], [-8.92, -1.3, 27.21], [-2.21, -0.91, 25.65], [-5.34, -10.32, 22.68], [-8.92, -1.14, 21.12], [-5.41, -10.31, 19.54], [-3.07, -7.49, 28.78], [-9.78, -7.88, 27.21], [-3.07, -7.5, 25.65], [-10.48, -5.92, 22.65], [-9.79, -7.72, 21.1], [-10.5, -5.87, 19.54], [-6.07, -8.59, 28.78], [-4.21, -8.98, 27.21], [-6.07, -8.59, 25.65], [-4.9, -7.04, 22.68], [-4.22, -8.84, 21.11], [-4.92, -7.04, 19.6], [-9.07, -9.69, 28.78], [-7.21, -10.08, 27.21], [-9.07, -9.69, 25.65], [-7.95, -8.1, 22.7], [-7.21, -9.91, 21.18], [-7.9, -8.12, 19.61], [-5.64, -5.3, 28.78], [-3.79, -5.69, 27.21], [-5.64, -5.3, 25.65], [-4.48, -3.75, 22.7], [-3.78, -5.54, 21.13], [-4.48, -3.72, 19.57], [-8.64, -6.4, 28.78], [-6.78, -6.79, 27.21], [-8.64, -6.4, 25.65], [-7.5, -4.83, 22.69], [-6.77, -6.63, 21.17], [-7.43, -4.83, 19.55], [-8.21, -3.11, 28.78], [-6.35, -3.5, 27.21], [-8.21, -3.11, 25.65], [-7.07, -1.55, 22.7], [-6.33, -3.36, 21.16], [-7.03, -1.57, 19.6], [-2.65, -4.2, 28.78], [-9.35, -4.59, 27.21], [-2.64, -4.2, 25.65], [-1.47, -2.64, 22.67], [-9.32, -4.43, 21.1], [-1.52, -2.6, 19.56]], "relaxed_positions_A": [[-8.57, -0.5, 7.33], [-8.57, -3.42, 7.41], [-8.57, -6.15, 7.06], [-8.57, -8.83, 7.4], [-6.43, -10.15, 7.91], [-6.43, -1.97, 7.63], [-6.43, -4.7, 7.92], [-6.43, -7.59, 7.96], [-8.57, -4.7, 9.49], [-8.57, -7.47, 9.57], [-8.57, -10.24, 9.6], [-8.57, -2.03, 9.56], [-6.42, -3.31, 10.17], [-6.42, -6.08, 10.25], [-6.43, -8.78, 10.29], [-6.42, -0.8, 10.29], [-8.56, -8.73, 11.81], [-8.56, -0.7, 11.85], [-8.56, -3.42, 11.86], [-8.56, -6.17, 11.88], [-6.42, -7.45, 12.57], [-6.43, -10.25, 12.6], [-6.42, -2.01, 12.6], [-6.43, -4.83, 12.71], [-8.55, -1.97, 14.15], [-8.55, -4.74, 14.21], [-8.54, -7.55, 14.24], [-8.55, -10.35, 14.23], [-6.36, -0.67, 15.0], [-6.24, -3.37, 15.19], [-6.44, -6.04, 14.93], [-6.42, -9.1, 15.06], [-8.59, -6.02, 16.41], [-8.55, -9.08, 16.46], [-8.56, -0.72, 16.59], [-8.56, -3.46, 16.49], [-6.62, -4.79, 17.41], [-6.4, -7.48, 17.3], [-6.28, -10.21, 17.36], [-6.51, -2.05, 17.47], [-4.29, -0.5, 7.33], [-4.29, -3.42, 7.41], [-4.29, -6.15, 7.06], [-4.28, -8.83, 7.4], [-10.71, -10.15, 7.91], [-2.15, -1.97, 7.63], [-2.14, -4.7, 7.92], [-10.71, -7.59, 7.96], [-4.28, -4.7, 9.49], [-4.28, -7.47, 9.57], [-4.28, -10.24, 9.6], [-4.28, -2.03, 9.56], [-2.14, -3.31, 10.17], [-10.7, -6.08, 10.25], [-10.71, -8.78, 10.29], [-2.14, -0.8, 10.29], [-4.28, -8.73, 11.81], [-4.28, -0.7, 11.85], [-4.28, -3.42, 11.86], [-4.28, -6.17, 11.88], [-10.7, -7.46, 12.58], [-10.7, -10.27, 12.59], [-2.14, -1.99, 12.59], [-2.13, -4.82, 12.68], [-4.27, -1.87, 14.12], [-4.29, -4.82, 14.11], [-4.3, -7.53, 14.24], [-4.29, -10.4, 14.18], [-2.17, -0.68, 14.99], [-2.27, -3.38, 15.11], [-10.71, -6.05, 14.83], [-10.7, -9.09, 14.96], [-4.33, -5.84, 16.41], [-4.27, -9.01, 16.39], [-4.23, -0.75, 16.9], [-4.34, -3.49, 17.36], [-2.12, -4.86, 17.31], [-10.74, -7.49, 17.12], [-10.72, -10.16, 17.28], [-2.02, -2.27, 17.46], [-5.21, -2.04, 28.84], [-3.35, -2.43, 27.27], [-5.2, -2.05, 25.72], [-4.09, -0.44, 22.83], [-3.37, -2.25, 21.27], [-4.1, -0.45, 19.75], [-12.06, -10.82, 28.84], [-5.92, -0.24, 27.27], [-12.05, -10.82, 25.72], [-10.94, -9.19, 22.74], [-5.95, -0.07, 21.27], [-10.93, -9.31, 19.6], [-2.21, -0.95, 28.84], [-8.92, -1.34, 27.27], [-2.21, -0.95, 25.72], [-5.36, -10.32, 22.76], [-8.91, -1.13, 21.2], [-5.44, -10.31, 19.62], [-3.07, -7.53, 28.84], [-9.77, -7.92, 27.27], [-3.06, -7.53, 25.72], [-10.49, -5.92, 22.71], [-9.81, -7.73, 21.16], [-10.53, -5.84, 19.59], [-6.06, -8.62, 28.84], [-4.21, -9.01, 27.27], [-6.06, -8.63, 25.72], [-4.93, -7.06, 22.76], [-4.22, -8.85, 21.17], [-4.94, -7.05, 19.65], [-9.06, -9.72, 28.84], [-7.2, -10.11, 27.27], [-9.06, -9.72, 25.72], [-7.98, -8.1, 22.78], [-7.24, -9.91, 21.27], [-7.94, -8.13, 19.67], [-5.63, -5.33, 28.84], [-3.78, -5.72, 27.27], [-5.63, -5.34, 25.72], [-4.5, -3.77, 22.79], [-3.8, -5.55, 21.21], [-4.5, -3.72, 19.67], [-8.63, -6.43, 28.84], [-6.77, -6.82, 27.27], [-8.63, -6.43, 25.72], [-7.52, -4.85, 22.77], [-6.79, -6.64, 21.25], [-7.45, -4.84, 19.62], [-8.2, -3.14, 28.84], [-6.35, -3.53, 27.27], [-8.2, -3.14, 25.72], [-7.09, -1.56, 22.79], [-6.35, -3.37, 21.26], [-7.03, -1.59, 19.67], [-2.64, -4.24, 28.84], [-9.34, -4.63, 27.27], [-2.63, -4.24, 25.72], [-1.48, -2.64, 22.75], [-9.33, -4.43, 21.18], [-1.54, -2.59, 19.65]], "largest_force_eV_per_A": 0.058}, "run_times": ["structure search with the learned potential PET-MAD and D3 (140 atoms): 129 s on 16 vCPUs (Intel Xeon).", "r²SCAN+rVV10 relaxation of a slab in our DFT code, 3 runs (60 to 140 atoms): 41 to 334 s each on 16 vCPUs (AMD EPYC).", "r²SCAN+rVV10 single point of a slab in our DFT code, 3 runs (60 to 140 atoms): 52 to 533 s each on 16 vCPUs (AMD EPYC)."]}